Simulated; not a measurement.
{"formula": "Al2GeS", "space_group": "I-42d", "property": "Pockels effect", "method": {"name": "r²SCAN perturbation theory for χ⁽²⁾, the Raman tensors, the Born charges and the vibrations at Γ, in a clamped cell at 0 K and at low optical frequency", "program": "The DFT code, with our own scripts for combining those by Veithen, Gonze and Ghosez's formula", "known_error": "In our tests on three crystals whose gaps in r²SCAN are under 1.5 eV, CdSe's r was 0.9 times the measured one, GaAs's 1.4 times, and CuCl's had the wrong sign."}, "notes": ["r is in Voigt's notation, with x, y and z along a, b and c. Symmetry gives the entries that aren't listed, and all change sign in the inverted crystal.", "Each largest value is over all polarisations of the light and directions of the field. The field's sense, which isn't given, is the one that makes r positive, and its parts' signs follow that.", "A field E changes the refractive index n by −n³rE/2.", "The remaining notes are on the crystal's structure and ground state.", "The gap in r²SCAN is typically 20 to 30% too narrow, by our tests."], "structure": {"cell": {"a": 5.563, "c": 11.317}, "sites": [["Al", "8d", 0.2485, 0.25, 0.125], ["Ge", "4a", 0, 0, 0], ["S", "4b", 0, 0, 0.5]], "relaxed_in": "r²SCAN", "starting_structure": "a calculated one from the Alexandria database"}, "values": {"largest_r_pm_per_V": 2.01, "largest_n3r_pm_per_V": 52.8, "largest_n3r_over_the_permittivity_along_the_field_pm_per_V": 4.29, "of_the_largest_r": {"light_polarised": "at θ = 63° from z and φ = 45° from x", "field": "at θ = 39° from z and φ = 45° from x", "electrons_part_pm_per_V": 1.97, "ions_part_pm_per_V": 0.04, "clamped_permittivity_along_the_field": 12.4, "vibrations_that_give_most": [{"frequency_cm-1": 290, "part_pm_per_V": 0.23, "kinetic_energy": "52% on S and 47% on Al"}, {"frequency_cm-1": 386, "part_pm_per_V": -0.15, "kinetic_energy": "74% on Al and 24% on Ge"}, {"frequency_cm-1": 400, "part_pm_per_V": -0.15, "kinetic_energy": "77% on Al and 22% on Ge"}]}, "r_pm_per_V": {"r63": 1.95, "r41": 1.59}, "electrons_parts_pm_per_V": {"r63": 1.79, "r41": 1.69}, "ions_parts_pm_per_V": {"r63": 0.15, "r41": -0.1}, "refractive_indices_for_light_polarised": {"across c": 2.953, "along c": 3.045}}, "ground_state": {"method": "r²SCAN", "program": "dft", "energy_above_hull_meV_per_atom": 41, "magnetic_order": "none"}, "notes_on_the_results": {"notes": ["The electrons' response keeps r²SCAN's own gap, which is about 1.6 eV on its k-mesh, though a mesh can miss the band edges. The cell is clamped, as above its acoustic resonances, so the part that a piezoelectric strain adds is left out.", "The product n³r is largest for about the same light and field as r.", "The ratio of n³r to the clamped permittivity along the field is largest for about the same light and field as n³r. That permittivity is 12.3."]}, "run_times": {"this_property": ["r²SCAN DFPT Raman tensors and χ⁽²⁾ with their ground state (8 atoms, 4×4×4 k-mesh, 8×8×8 k-mesh for the density and further k-points of its own for the field's response): 88 s on 16 vCPUs (AMD EPYC).", "r²SCAN DFPT Γ-point phonons, permittivity and Born charges with their ground state (8 atoms, 5×5×5 k-mesh, further k-points of its own for the field's response): 36 s on 4 vCPUs (AMD EPYC 9R45).", "Together these used 26 vCPU-minutes."]}}